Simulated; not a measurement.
{"formula": "YSc6S8", "space_group": "Fm-3m", "property": "orbital make-up of the electronic states", "method": {"name": "r²SCAN, with Löwdin's projections of the states", "program": "our DFT code", "known_error": "In our tests on 61 crystals, our DFT code and VASP agreed within 0.05 eV on a centre and 1 point on a share nine times in ten, but another choice of orbitals often changes a share by 10 to 60% of itself, and typically moves a centre by 0.1 eV, or by 0.3 for an early metal's d and 0.7 for a metal's p."}, "notes": ["Our DFT code projects the states on free atoms' orbitals, made orthogonal by Löwdin's method, and our own script averages over energy, so counts and shares are approximate.", "A shell's centre is the mean energy of the middle 80% of its filled states, over all its element's atoms, and its marks are the means around their 10% and 90% points. Its count includes its share of the bonds, so a formally empty shell has one too.", "Energies are from the Fermi level, and states are counted down to −17 eV. A shell may have gaps between its marks, so its centre is a mean and needn't be a level. Weight in a distant band can pull a mark far out, and the centre too.", "Densities of states are of both spins, and are converged to about 5%, except beside narrow peaks and in dips. Those at the Fermi level are averaged over about 0.1 eV, so beside a steep edge they take in its tail.", "The rest of the states lies in shells that aren't named, such as most elements' outer s, or in no orbital, as between the atoms. Most metals' empty p shells aren't projected on, so their neighbours' counts and shares take in part of that weight.", "The d shells of Y and Sc are wide enough to take in part of the neighbours' states, so their weight in the filled states and at the Fermi level can be too high."], "structure": {"cell": {"a": 10.458}, "sites": [["Y", "4a", 0, 0, 0], ["Sc", "24d", 0, 0.25, 0.25], ["S", "8c", 0.25, 0.25, 0.25], ["S", "24e", 0.2576, 0, 0]], "relaxed_in": "r²SCAN", "starting_structure": "a calculated one from the Alexandria database"}, "values": {"filled_shells": {"Y 4d": {"electrons_per_atom": 2.1, "centre_eV": null, "lower_mark_eV": null, "upper_mark_eV": -0.7}, "Sc 3d": {"electrons_per_atom": 1.9, "centre_eV": null, "lower_mark_eV": null, "upper_mark_eV": -0.3}, "S 3p": {"electrons_per_atom": 4.8, "centre_eV": -5.06, "lower_mark_eV": -6.5, "upper_mark_eV": -3.6}}, "states_at_the_fermi_level_per_eV_per_atom": 0.38, "mean_states_per_eV_per_atom_in_ranges_from_the_fermi_level": {"−1.5 to 0 eV": 0.22, "−0.3 to 0 eV": 0.36, "0 to 0.3 eV": 0.48, "0 to 1.5 eV": 0.87}, "shares_at_the_fermi_level_percent": {"Sc 3d": 76, "Y 4d": 10, "S 3p": 8, "the rest": 6}, "states_at_the_fermi_level_per_eV_per_atom_of_its_element": {"Y 4d": 0.57, "Sc 3d": 0.71, "S 3p": 0.057}}, "ground_state": {"method": "r²SCAN", "program": "our DFT code", "energy_above_hull_meV_per_atom": 28, "magnetic_order": "none"}, "notes_on_the_results": {"notes": ["Part of Y 4d lies far down, among the s bands, which pull its lower mark down to −13.7 eV, and can pull its centre too, which comes out at −5.31 eV, so neither is given as a value.", "Part of Sc 3d lies far down, among the s bands, which pull its lower mark down to −9.9 eV, and can pull its centre too, which comes out at −3.75 eV, so neither is given as a value.", "Within 1.5 eV of the Fermi level the density of states, per eV and atom and averaged over about 0.1 eV, is highest (1.57) at +1.40 eV. Within 1.5 eV of the Fermi level it is lowest (0.065) at the lower end of that range."]}, "run_times": {"this_property": ["Our DFT code, r²SCAN single point with density of states (15 atoms, 6×6×6 k-mesh, 11×11×11 k-mesh for the density of states): 10 s on 16 vCPUs (AMD EPYC)."]}}